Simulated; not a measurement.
{"step": "SiHF* → SiH* + F*", "face": "Rh(111)", "about": "Part of a network of reactions for the thermal atomic layer deposition of Rh on itself. The slab was cut from the crystal at rev-vdW-DF2's lattice (a = 3.811 Å), and is 6.6 Å thick, with its lowest 50% of atoms held. In rev-vdW-DF2's tests of this slab with Cl, CO and an adatom, a finer k-mesh than the energies' moved an energy of adsorption by up to 0.01 eV (0.6%), a wider cell (where the site was the same) by 0.04 eV (2.1%), and more held layers by 0.06 eV (3.0%), where the percentages are of those energies' mean size. The clean slab has no moment in rev-vdW-DF2, but r²SCAN+rVV10 has a magnetic state that is 3 meV an atom lower, which isn't used.", "method": "Plane-wave PAW DFT in our DFT code. rev-vdW-DF2 made the structures and vibrations, from starts that learned potentials proposed, and r²SCAN+rVV10, optB88-vdW and RPBE are single points on those structures. optB88-vdW is close kin to rev-vdW-DF2, so their agreement shows little, and RPBE has no dispersion, so it binds large fragments too weakly. A star marks what is adsorbed. Each fragment is alone in its cell on a clean face, where a film that grows is crowded and rough. Energies are electronic, with no zero-point energy unless they say so. The slab is Rh64, with its lowest 32 atoms held, in a cell of 1.01 nm² by 22.5 Å, with a dipole correction. Its k-mesh is 2×2 shifted for structures and 3×3 shifted for energies, which are extrapolated from a Gaussian smearing of 0.2 eV. Each energy had a search for lower electronic states. rev-vdW-DF2's also tested for a magnet, and the other methods have spin only where it found one. Wavenumbers are with the slab held still, so by the reduced mass the stretch of a bond to one of its atoms is too low, by up to about half where that atom is much the lighter. Reactants and products are each at their lowest found, and apart, from runs that aren't among those timed here. Atoms count as bonded within 1.22 times the sum of their covalent radii plus 0.1 Å, and hollows of different stacking aren't told apart.", "search": "The learned potential PET-MAD began 36 scans and 80 guesses with the bonds half made, and refined the lowest, which it also tried at 24 other places. Another learned potential climbed from 32 copies of the lowest tops. DFT tried 3 of the lowest paths, and a lower one may exist. Moves between sites and conformers are taken to be faster than the step. One calculator jumped between all these structures, which is the likely cause of any warning on its trajectory's energy.", "known_errors": ["Against 15 barriers of small molecules on Ru, Rh, Ir and NiAl, derived from measurements (three are those of functionals that match molecular beams, one of them RPBE), the mean absolute error was 0.41 eV (46% of the mean size) in rev-vdW-DF2, 0.50 (55%) in r²SCAN+rVV10, 0.35 (39%) in optB88-vdW and 0.16 (18%) in RPBE. On average rev-vdW-DF2 put the 7 from the gas 0.56 eV (77%) too low, the 5 splittings on the surface 0.29 eV (31%) too low and the 3 recombinations 0.28 eV (22%) too high. In rev-vdW-DF2, 29 differences between them of over 0.2 eV (0.87 on average) were 58% off, and 86% had the right sign. So rev-vdW-DF2 missed our pass mark (0.2 eV and 25%, with differences under 50% off and 85% right in sign). RPBE met it. Trends between faces are barely tested. No measured case had a halogen, a precursor or a large ligand, or was on Mo or a silicide.", "A random 162 steps were searched again on PET-MAD alone, about three times as hard and from another seed. In rev-vdW-DF2 its top was over 0.1 eV lower (about 14% of a typical barrier) in 24, and that much higher in 11. Only 10 of the lower ones were converged saddles that lead to the products, and those were at most 0.5 eV lower.", "As a test of the program alone, VASP made r²SCAN+rVV10 single points on the same structures for 1099 steps of smaller fragments without spin. Its barriers differed from our DFT code's by a mean 0.004 eV (0.6% of their mean size), and by at most 0.03."], "outcome": "The top is a saddle that was converged on DFT's forces, with a negative curvature along its mode. DFT relaxations from its two sides gave the structures before and after it. Those could stop at 0.05 eV/Å, so either may be a shelf and no true minimum.", "top_above_the_reactants_eV": {"rev-vdW-DF2": 1.13, "r²SCAN+rVV10": 1.14, "optB88-vdW": 1.15, "RPBE": 1.25, "range": "0.12 eV, 10% of their mean size (0.02 eV without RPBE)"}, "reaction_energy_eV": {"rev-vdW-DF2": 1.0, "r²SCAN+rVV10": 0.87, "optB88-vdW": 1.04, "RPBE": 1.18, "range": "0.31 eV, 30% of their mean size (0.17 eV without RPBE)", "signs": "agree"}, "rates": {"about": "By transition-state theory, at kT/h over the highest in free energy of the top and the two sides, with no tunnelling, diffusion or count of equivalent paths. Where two fragments meet, a constant is per site, and is to be multiplied by both coverages. The adsorbate's atoms vibrate harmonically on a rigid slab, with imaginary modes and those under 50 cm⁻¹ raised to that, which understates the entropy of what is loosely bound.", "°C": [200, 300, 400], "forward": {"rev-vdW-DF2_zero_point_change_to_the_top_eV": -0.04, "rev-vdW-DF2_prefactor_over_the_top_at_300_°C_per_s": "2.1e+12", "log10_rate_constant_per_s": {"rev-vdW-DF2": [0.6, 2.7, 4.2], "r²SCAN+rVV10": [0.5, 2.6, 4.1], "optB88-vdW": [0.4, 2.5, 4.0], "RPBE": [-0.6, 1.7, 3.3], "range": [1.2, 1.0, 0.9], "range_without_RPBE": [0.2, 0.2, 0.2]}}, "backward": {"rev-vdW-DF2_zero_point_change_to_the_top_eV": 0.0, "rev-vdW-DF2_prefactor_over_the_top_at_300_°C_per_s": "4.3e+12", "log10_rate_constant_per_s": {"rev-vdW-DF2": [11.2, 11.5, 11.7], "r²SCAN+rVV10": [9.8, 10.3, 10.6], "optB88-vdW": [11.4, 11.6, 11.8], "RPBE": [11.9, 12.0, 12.1], "range": [2.1, 1.7, 1.5], "range_without_RPBE": [1.6, 1.3, 1.2]}}}, "in_rev-vdW-DF2": {"apart": {"SiHF*": "Si to 3 Rh", "F*": "F to 3 Rh", "SiH*": "Si to 3 Rh"}, "along_the_path": {"before": {"eV_against_the_top_on_the_structures_mesh": -1.11, "parting_F1–Si2_Å": 1.62, "bonded": "Si to 3 Rh"}, "top": {"eV_against_the_top_on_the_structures_mesh": 0.0, "parting_F1–Si2_Å": 2.64, "bonded": "F to 1 Rh; Si to 3 Rh"}, "after": {"eV_against_the_top_on_the_structures_mesh": -0.03, "parting_F1–Si2_Å": 3.32, "bonded": "F to 1 Rh; Si to 3 Rh"}}, "at_the_top": {"bonds_to_the_slab_Å": {"F1–Rh(s)": [2.0], "Si2–Rh(s)": [2.29, 2.29, 2.38]}, "own_bonds_Å": {"Si2–H3": 1.5}, "bader_charge_e": 0.36, "bader_charges_e": {"F1": -0.62, "Si2": 1.56, "H3": -0.58}, "work_function_eV": {"clean": 5.43, "with_it": 5.57}, "d_band_centre_of_the_bonded_atoms_when_clean_eV": -1.77, "largest_move_of_a_slab_atom_Å": 0.11, "wavenumbers_cm-1": "102i 88 146 226 375 407 462 513 2120", "structure_Å": "F1 0.00 0.00 2.07; Si2 2.26 -1.31 1.70; H3 2.28 -1.32 3.20; Rh(s) -0.29 0.17 0.09; Rh(s) 1.00 -2.23 0.02; Rh(s) 3.79 -2.19 0.10; Rh(s) 2.43 0.25 0.02"}}, "run_times": ["a search for a fragment's poses with the learned potential PET-MAD (67 atoms): 196 s on 16 vCPUs (Intel Xeon).", "a search for a step's saddles with the learned potential PET-MAD (67 atoms): 2,628 s on 16 vCPUs (Intel Xeon).", "rev-vdW-DF2 search for a saddle and its ends in our DFT code, with the learned potential PET-MAD choosing the steps, 2 runs (67 atoms): 308 to 368 s each on 16 vCPUs (AMD EPYC).", "rev-vdW-DF2 relaxation of a slab in our DFT code (64 atoms): 27 s on 16 vCPUs (AMD EPYC).", "rev-vdW-DF2 single point on a slab in our DFT code, with a search for lower electronic states, 3 runs (64 to 67 atoms): 21 to 306 s each on 16 vCPUs (AMD EPYC, Intel Xeon).", "r²SCAN+rVV10 single point on a slab in our DFT code, with a search for lower electronic states, 2 runs (64 to 67 atoms): 103 to 168 s each on 16 vCPUs (AMD EPYC, Intel Xeon).", "optB88-vdW single point on a slab in our DFT code, with a search for lower electronic states, 2 runs (64 to 67 atoms): 43 to 114 s each on 16 vCPUs (AMD EPYC, Intel Xeon).", "RPBE single point on a slab in our DFT code, with a search for lower electronic states, 2 runs (64 to 67 atoms): 26 to 33 s each on 16 vCPUs (AMD EPYC).", "searches for saddles and their ends with a learned potential, and not DFT (67 atoms): 8 s on one shared H100.", "rev-vdW-DF2 force constants of an adsorbate by finite differences in our DFT code (67 atoms): 187 s on 16 vCPUs (AMD EPYC)."]}